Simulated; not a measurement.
{"formula": "Ag2InAlTe4", "space_group": "I-4", "property": "point defect", "of": {"defect": "interstitial H"}, "method": {"name": "HSE06 supercell at one k-point, with the atoms held where r²SCAN+rVV10 left them after a search in PBEsol, and corrected for its size", "program": "VASP 6.6.1, with our DFT code for the band gap and the permittivities, and pydefect 0.10.1 for the correction", "known_error": "Hydrogen's levels were 0.09 eV from measured ones on average in eight semiconductors."}, "notes": ["Charges from +1 to −3 were calculated, in a supercell of 48 atoms whose images lie 11.9 Å apart. There, at one mean-value k-point, away from Γ, VASP relaxed 17 defect structures with PBEsol, and then, with r²SCAN+rVV10, the best at each charge that the defect held. A relaxation stops, often at its first step in the second functional, once it is predicted to gain under 4 meV more in the first or 8 meV in the second, and that gain is counted. One that runs out of steps may have up to 50 meV left. The size correction (after Kumagai and Oba) uses a static permittivity of 10.6 to 10.9 by axis.", "Only its likeliest places were calculated, so a lower one may have been missed. Only the nearest neighbours are listed, so longer bonds may be left out.", "The remaining notes are on the crystal's structure and ground state.", "r²SCAN+rVV10 puts Cu's and Ag's filled d levels too high, so such a compound's gap is typically 0.6 to 1.1 eV too narrow, and can close.", "With spin–orbit coupling a gap in r²SCAN+rVV10 is usually too narrow, so it needn't be nearer the real one than the gap without."], "caution": "Some of these results are doubtful; see the notes after them.", "values": {"host_band_gap_eV": 1.52, "stable_charges": [1, -1], "transition_levels": [{"charges": "+1/-1", "above_valence_band_eV": 0.88, "below_conduction_band_eV": 0.65}]}, "structure": {"cell": {"a": 6.407, "c": 12.401}, "sites": [["Ag", "2a", 0, 0, 0], ["Ag", "2c", 0, 0.5, 0.25], ["In", "2b", 0, 0, 0.5], ["Al", "2d", 0, 0.5, 0.75], ["Te", "8g", 0.2374, 0.2584, 0.8693]], "relaxed_in": "r²SCAN+rVV10", "starting_structure": "a calculated one, made by putting other elements into a structure from the Materials Project or the Crystallography Open Database and relaxing it with the learned potential PET-OMat"}, "ground_state": {"method": "r²SCAN+rVV10", "program": "our DFT code", "energy_above_hull_meV_per_atom": 0, "magnetic_order": "none"}, "notes_on_the_results": {"notes": ["VASP then ran HSE06 on three of the defect's structures and on the perfect cell, with the atoms held. Those are the states that were stable in r²SCAN or might become so, and the hybrid hasn't tested any other charge. The valence-band top is the perfect cell's highest level, moved by r²SCAN's step from its k-point to the true top, and the gap of 1.5 eV is HSE06's by our DFT code. These values leave out spin–orbit coupling, which narrows the ground state's gap by 0.18 eV.", "As the Fermi level rises through the gap, the defect's charge goes from +1 to −1. (+1/−1) lies 0.88 eV above the valence-band top and 0.65 eV below the conduction-band bottom. It takes more than one electron at once (negative U), and there the charge 0 lies 0.63 eV higher by a hydrogen-like estimate.", "Counting from the valence-band top, the study from r²SCAN+rVV10's energies, in the same gap, has (+1/−1) at 0.77 eV.", "At a charge of +1, it has 1 Te at 1.74 Å and 1 Ag at 1.97 Å. At a charge of −1, it has 1 Al at 1.67 Å, and one Al atom has moved 0.9 Å towards it.", "At a charge of −3 at least one starting structure didn't settle, or rearranged the whole cell, and is left out."]}, "run_times": {"this_property": ["Our DFT code, r²SCAN single point, 2 runs (8 atoms): 15 s (36 k-points) and 30 s (144 k-points) on 4 vCPUs (Intel Xeon).", "Our DFT code, r²SCAN single point with band energies, 3 runs (8 atoms): from 8 s (36 k-points, bands at 3 k-points) to 37 s (36 k-points, bands at 49 k-points) on 4 vCPUs, summing to 64 s.", "Our DFT code, HSE06 single point with band energies (8 atoms, 75 k-points, bands at 3 k-points): 99 s on 16 vCPUs (AMD EPYC).", "Our DFT code, r²SCAN DFPT Γ-point phonons, permittivity and Born charges with their ground state (8 atoms, 5×5×5 k-mesh, 7×7×7 k-mesh for the density and further k-points of its own for the field's response): 2.3 min on 16 vCPUs (AMD EPYC).", "pydefect, finite-size charge corrections, 21 runs: 2 to 3 s each on 4 vCPUs, summing to 48 s.", "Its runs, timed or not, include those on the perfect crystal, and the semilocal search for the defect's structures."]}}